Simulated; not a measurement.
{"title": "NH₃ replacing F on (*Si)₃SiF, on Si(111), with one F on each top Si atom", "sort": "exchange of an end group", "process": "chemical etching, by neutral molecules or atoms in a vacuum, with no ions, light or solvent", "equation": "(*Si)₃SiF + NH₃(g) → (*Si)₃Si(NH₂) + HF(g)", "notation": "A star marks an atom that is bound to the rest of the solid, a dot a dangling bond, and (g) one molecule or atom in the gas.", "surface": "Si(111), with one F on each top Si atom.", "molecules": ["NH₃, ammonia"], "series": [{"series": "A molecule breaks one of a surface atom's bonds (the proton's relay: none; the surface: Si(111), with one F on each top Si atom; the site: 1; the bond: to F; the atom's end groups: F; the atom's bonds to the solid: 3)", "what_changes": "the etchant", "here": "NH₃"}, {"series": "A molecule breaks one of a surface atom's bonds (the etchant: NH₃; the proton's relay: none; the atom's end groups: F; the atom's bonds to the solid: 3; the kind of bond: an end group's)", "what_changes": "the surface and its site", "here": "Si(111), with one F on each top Si atom; site 1; (*Si)₃SiF; bond to F"}, {"series": "A molecule breaks one of a surface atom's bonds (the etchant: NH₃; the proton's relay: none; the surface: Si(111), with one X on each top Si atom; the site: 1; the bond: to X; the atom's end groups: X; the atom's bonds to the solid: 3)", "what_changes": "the halogen X", "here": "F"}], "method": {"slab": "The slab was cut from the bulk crystal, with 3 bilayers and an H-capped back. The lowest bilayer and its H are held. For this record DFT relaxed all but the 27 held atoms of the slab's 72 (Si₅₄H₉F₉), in a periodic cell of 11.53 by 11.53 Å at 120° (1.15 nm²) that is 25 Å high. The cell's sides and the held atoms' places were set beforehand, with our DFT code, another plane-wave PAW code.", "dft": "Plane-wave PAW DFT in VASP 6.6.1, with a cutoff of 500 eV, a 2×2 mesh of k-points shifted from Γ by 0.5 and 0.5 of a step, Gaussian smearing of 0.01 eV and a dipole correction. Each gas is one molecule in a box, at the same cutoff. The PAW datasets are VASP's F_GW_new, H_GW, N_GW_new and Si, whose projectors are applied in real space on slabs. Structures were converged on r²SCAN+rVV10's own forces, to 0.03 eV/Å unless a doubt says otherwise, by our optimiser, in which a learned potential only chooses the next point. Each energy is then a single point from a fresh start, with its total moment held at a whole number. Where a closed shell on a slab had orbitals that polarise easily, or a narrow gap, a start with opposed moments was tried too, and a triplet if that won, if the gap was narrow or, in r²SCAN+rVV10, if one atom had filled and empty levels close together. A molecule with a small gap was tried at other total moments. Other methods began from r²SCAN+rVV10's moments, and on a slab kept an open shell's total. The lowest state is given, and that search can miss a lower one. The values in HSE06-D3(BJ), rev-vdW-DF2 and RPBE are such single points on r²SCAN+rVV10's structures, and not those methods' own minima or saddles. RPBE has no dispersion term, so can put a state that dispersion binds, as it does a large adsorbed molecule, far too high. Short launches in RPBE start each run, seed its spins, and print the charges of r²SCAN+rVV10's orbitals, which they then hold still. Their energies and forces, of which VASP can warn, aren't used. HSE06's exact exchange is on VASP's coarser grid (PRECFOCK = Fast), which by an estimate puts about 1% of such cases off by 0.02 to 0.05 eV, or over 10% of a small value.", "search": "Paths were searched with the potential PET-MAD (PET-MAD-S 1.6, learned from r²SCAN without spin), with D3(BJ) added. From 1 choice of reacting atoms it relaxed 98 poses with the bonds half made, tried to climb from 5 of them to saddles, and drove the bonds from 10 other starts, and found 11 paths, repeats included. 4 of the lowest paths were then tried in DFT. The record gives one that runs downhill from the gas if there is one, and otherwise the lowest, preferring those without side reactions. Each saddle has a negative curvature in DFT, and was followed down on both sides. A lower path, or another reaction altogether, may exist. Any barrier between the gas and the path's start wasn't searched for in DFT. Beside those counts, a second search from 23 new starts, with another learned potential, offered DFT two further paths. The path that is given came from it. The lowest product was also sought by a second search, from new starts.", "zero_point_terms": "They are harmonic, from the vibrations of 9 atoms at and around the reacting bonds, with all the others held. DFT's are from central differences of 0.03 Å, which soften the turning of an X–H, so that a free H₂'s or HF's reads up to about 200i cm⁻¹. "}, "known_errors": ["Where 17 saddles from the same search were set against experiments, mostly for small molecules on silicon and metals, r²SCAN+rVV10's energy from the gas was off by 0.38 eV on average (70% of their mean size), and too low in 16. Against seven measured activation energies of eliminations from silanes, halodisilanes and germanes in the gas, r²SCAN+rVV10 with zero-point terms was off by 0.18 eV on average (8%), and missed our mark on the changes between like reactions (0.28 eV off, or about 100% of their mean size). On those molecules ωB97M-V (7%) and CCSD(T) (5%) met our marks. The highest step of one atom's removal didn't predict the measured activation energies of eight whole etches of Si and SiO₂, and missed our mark. Three of those, all by halogens or their atoms, had a stage for which no path to a stable product was found, and the other five were off by 0.8 eV on average (about 80%). These checks, and any counts of repeated searches, are from calculations in our DFT code, another code. The quickest 26 of 28 steps that were searched afresh in both codes had the same sort of outcome, though in one a search found only a part of the path. Their r²SCAN+rVV10 barriers and other energies differed by a mean 0.018 eV (under 2%), and by at most 0.05 eV but for two reaction energies (0.13 and 0.28 eV), whose searches probably found different products. The other 2 weren't compared.", "In a random 44 steps with a whole barrier, a harder search from another seed moved that by a mean 0.04 eV (3%), and lowered no highest saddle by over 0.05 eV, but in two it found only a barrier 0.3 or 0.5 eV (5 or 48%) higher. Of eight with a partial or stray path, it lowered one by 1.05 eV (75% of those barriers' mean). Of 11 with no barrier, it gave a saddle in one. ", "Energies are electronic ones, extrapolated to no smearing, with no zero-point, thermal or entropy terms and no spin–orbit coupling. They hold for this slab and coverage, and the slab's size wasn't varied for this case."], "doubts": ["The full, ordered layer is an idealised ending."], "reacting_bonds": {"mechanism_searched": "The reacting Si atom gains NH₂, and the F atom from which it parts gains H.", "site_and_mechanism": "directly", "bonds_to_form": ["Si46–N73", "F64–H74"], "bonds_to_break": ["N73–H74", "Si46–F64"]}, "outcome": "Two saddles were found on the path. The step's largest rise is from the path's start to the products apart.", "values": [{"quantity": "barrier", "definition": "The energy of saddle 2 less that of the path's start. It's the path's largest rise from a minimum to a later saddle.", "eV": {"r²SCAN+rVV10": 0.56, "HSE06-D3(BJ)": 0.54, "rev-vdW-DF2": 0.53, "RPBE": 0.55}}, {"quantity": "saddle's energy from the gas", "definition": "The energy of saddle 2 less that of the reactants apart. It's negative where the saddle lies below the gas's level.", "eV": {"r²SCAN+rVV10": 0.16, "HSE06-D3(BJ)": 0.21, "rev-vdW-DF2": 0.12, "RPBE": 0.78}}, {"quantity": "reverse barrier", "definition": "The energy of saddle 1 less that of intermediate 1. It's the largest such rise on the way back from the path's end.", "eV": {"r²SCAN+rVV10": 0.44, "HSE06-D3(BJ)": 0.45, "rev-vdW-DF2": 0.36, "RPBE": 0.4}}, {"quantity": "largest rise", "definition": "Each method's own largest rise from one state to a later one, between the reactants and the products, among the states that it calculated. In r²SCAN+rVV10 it's from the path's start to the products apart.", "eV": {"r²SCAN+rVV10": 0.93, "HSE06-D3(BJ)": 0.75, "rev-vdW-DF2": 0.87, "RPBE": 0.78}}, {"quantity": "adsorption energy", "definition": "The energy of the path's start less that of the reactants apart. It's negative where the gas binds, before it reacts. Only places near the reacting sites were searched.", "eV": {"r²SCAN+rVV10": -0.39, "HSE06-D3(BJ)": -0.33, "rev-vdW-DF2": -0.4, "RPBE": 0.24}}, {"quantity": "reaction energy", "definition": "The energy of the products apart less that of the reactants apart. It's negative where the step releases energy. The surface after was relaxed from this path's end, and may not be in its lowest form.", "eV": {"r²SCAN+rVV10": 0.53, "HSE06-D3(BJ)": 0.42, "rev-vdW-DF2": 0.46, "RPBE": 0.62}}, {"quantity": "reaction energy before anything leaves", "definition": "The energy of the path's end less that of the reactants apart.", "eV": {"r²SCAN+rVV10": 0.13, "HSE06-D3(BJ)": 0.16, "rev-vdW-DF2": 0.12, "RPBE": 0.74}}, {"quantity": "desorption energy of what leaves", "definition": "The energy of the products apart less that of the path's end. It includes the surface's relaxation afterwards, and no barrier to it was searched for.", "eV": {"r²SCAN+rVV10": 0.4, "HSE06-D3(BJ)": 0.26, "rev-vdW-DF2": 0.34, "RPBE": -0.12}}], "notes": ["A separate search over sites and conformers found no product of this equation alone that lies more than 0.05 eV below this path's."], "states": {"about": "All of these are r²SCAN+rVV10's, unless a key names another method. An atom's number is its place in the cell, and a bonded neighbour is any atom within about 1.3 times the sum of the covalent radii, which at a saddle can be a mere contact. Energies count from the surface before the step, with any arriving gas far away. An imaginary wavenumber is from DFT's curvature along a direction that the optimiser's model gave, so its size is roughly a lower limit. Stiff vibrations are the harmonic ones above 1300 cm⁻¹, of the atoms around the reacting bonds alone. A slab's gap and edges are those of the whole thin slab at its k-points, surface states and underside included, so they aren't the material's own. Those points omit Γ, so they can overstate even the slab's gap, and serve only to compare states. Where a molecule has no bound empty level, its LUMO is a state of its box. The dipole is the whole cell's, and is positive where its positive end is on top. Bader's charges are left out where their basins were doubtful, and on a slab with covalent bonds between like atoms, where their signs can mislead. Hirshfeld's are on another scale, and are usually several times smaller. ", "in_order": [{"state": "the surface before the step", "is": "a minimum", "lengths_Å": {"Si46–F64": 1.6}, "bonded_neighbours_Å": {"Si46": "F64 1.60, Si45 2.34, Si37 2.34, Si43 2.34", "F64": "Si46 1.60"}, "hirshfeld_charges_e": {"Si46": 0.19, "F64": -0.17}, "gap_eV": {"r²SCAN+rVV10": 1.3, "HSE06-D3(BJ)": 1.74}, "band_edges_from_the_vacuum_eV": {"r²SCAN+rVV10": {"highest_filled": -6.83, "lowest_empty": -5.53}, "HSE06-D3(BJ)": {"highest_filled": -7.18, "lowest_empty": -5.44}}, "dipole_e_Å": -1.21}, {"state": "the arriving gas", "is": "a molecule of NH₃", "lengths_Å": {"N73–H74": 1.01}, "stiff_vibrations_per_cm": [1663, 1665, 3449, 3570, 3574], "bonded_neighbours_Å": {"N73": "H75 1.01, H74 1.01, H76 1.01", "H74": "N73 1.01"}, "hirshfeld_charges_e": {"N73": -0.3, "H74": 0.1}, "homo_lumo_gap_eV": {"r²SCAN+rVV10": 6.21, "HSE06-D3(BJ)": 6.75}}, {"state": "the path's start", "is": "a minimum", "energy_eV": -0.39, "lengths_Å": {"Si46–N73": 1.99, "F64–H74": 2.18, "N73–H74": 1.02, "Si46–F64": 1.69}, "stiff_vibrations_per_cm": [1356, 1632, 1635, 3346, 3413, 3493], "bonded_neighbours_Å": {"Si46": "F64 1.69, N73 1.99, Si37 2.37, Si45 2.37, Si43 2.49", "F64": "Si46 1.69", "N73": "H74 1.02, H76 1.02, H75 1.02, Si46 1.99", "H74": "N73 1.02"}, "hirshfeld_charges_e": {"Si46": 0.19, "F64": -0.2, "N73": -0.13, "H74": 0.16}, "gap_eV": {"r²SCAN+rVV10": 1.3, "HSE06-D3(BJ)": 1.74}, "dipole_e_Å": -0.52}, {"state": "saddle 1", "is": "a saddle", "energy_eV": 0.15, "lengths_Å": {"Si46–N73": 1.91, "F64–H74": 2.01, "N73–H74": 1.02, "Si46–F64": 2.18}, "angles_deg": {"H74–N73–Si46": 107, "F64–Si46–N73": 75, "N73–H74–F64": 106, "Si46–F64–H74": 71}, "imaginary_wavenumber_per_cm": 239, "stiff_vibrations_per_cm": [1338, 1610, 1627, 3345, 3441, 3451], "bonded_neighbours_Å": {"Si46": "N73 1.91, F64 2.18, Si45 2.33, Si37 2.34, Si43 2.40", "F64": "Si48 2.15, Si46 2.18", "N73": "H74 1.02, H75 1.02, H76 1.02, Si46 1.91", "H74": "N73 1.02"}, "hirshfeld_charges_e": {"Si46": 0.16, "F64": -0.23, "N73": -0.11, "H74": 0.16}, "gap_eV": {"r²SCAN+rVV10": 1.28, "HSE06-D3(BJ)": 1.72}, "dipole_e_Å": -0.52, "other_bonds_since_the_reactants": "Si48–F64 formed"}, {"state": "intermediate 1", "is": "a minimum", "energy_eV": -0.3, "lengths_Å": {"Si46–N73": 1.91, "F64–H74": 1.8, "N73–H74": 1.03, "Si46–F64": 3.07}, "stiff_vibrations_per_cm": [1346, 1614, 1634, 3236, 3413, 3466], "bonded_neighbours_Å": {"Si46": "N73 1.91, Si43 2.33, Si45 2.35, Si37 2.35", "F64": "Si48 1.72", "N73": "H75 1.02, H76 1.02, H74 1.03, Si46 1.91", "H74": "N73 1.03"}, "hirshfeld_charges_e": {"Si46": 0.14, "F64": -0.2, "N73": -0.11, "H74": 0.14}, "gap_eV": {"r²SCAN+rVV10": 1.13, "HSE06-D3(BJ)": 1.56}, "dipole_e_Å": -0.55, "other_bonds_since_the_reactants": "Si48–F64 formed"}, {"state": "saddle 2", "is": "a saddle", "energy_eV": 0.16, "lengths_Å": {"Si46–N73": 1.82, "F64–H74": 1.14, "N73–H74": 1.28, "Si46–F64": 2.98}, "angles_deg": {"H74–N73–Si46": 97, "F64–Si46–N73": 54, "N73–H74–F64": 164, "Si46–F64–H74": 46}, "imaginary_wavenumber_per_cm": 226, "stiff_vibrations_per_cm": [1442, 1470, 1589, 3431, 3507], "bonded_neighbours_Å": {"Si46": "N73 1.82, Si43 2.33, Si37 2.35, Si45 2.35", "F64": "H74 1.14", "N73": "H76 1.02, H75 1.02, H74 1.28, Si46 1.82", "H74": "F64 1.14, N73 1.28"}, "hirshfeld_charges_e": {"Si46": 0.15, "F64": -0.21, "N73": -0.18, "H74": 0.1}, "gap_eV": {"r²SCAN+rVV10": 1.31, "HSE06-D3(BJ)": 1.75}, "dipole_e_Å": -0.79}, {"state": "the path's end", "is": "a minimum", "energy_eV": 0.13, "lengths_Å": {"Si46–N73": 1.78, "F64–H74": 1.01, "N73–H74": 1.49, "Si46–F64": 3.04}, "stiff_vibrations_per_cm": [1573, 2331, 3444, 3522], "bonded_neighbours_Å": {"Si46": "N73 1.78, Si43 2.33, Si45 2.35, Si37 2.35", "F64": "H74 1.01", "N73": "H75 1.02, H76 1.02, Si46 1.78", "H74": "F64 1.01"}, "hirshfeld_charges_e": {"Si46": 0.15, "F64": -0.2, "N73": -0.22, "H74": 0.1}, "gap_eV": {"r²SCAN+rVV10": 1.32, "HSE06-D3(BJ)": 1.76}, "dipole_e_Å": -0.86}, {"state": "the surface after the step", "is": "a minimum", "lengths_Å": {"Si46–N73": 1.71}, "stiff_vibrations_per_cm": [1566, 3521, 3613], "bonded_neighbours_Å": {"Si46": "N73 1.71, Si45 2.35, Si37 2.35, Si43 2.37", "N73": "H76 1.01, H75 1.01, Si46 1.71"}, "hirshfeld_charges_e": {"Si46": 0.15, "N73": -0.28}, "gap_eV": {"r²SCAN+rVV10": 1.31, "HSE06-D3(BJ)": 1.75}, "band_edges_from_the_vacuum_eV": {"r²SCAN+rVV10": {"highest_filled": -6.27, "lowest_empty": -4.96}, "HSE06-D3(BJ)": {"highest_filled": -6.63, "lowest_empty": -4.89}}, "dipole_e_Å": -0.85}, {"state": "the leaving gas", "is": "a molecule of HF", "lengths_Å": {"F64–H74": 0.92}, "stiff_vibrations_per_cm": [4050], "bonded_neighbours_Å": {"F64": "H74 0.92", "H74": "F64 0.92"}, "hirshfeld_charges_e": {"F64": -0.22, "H74": 0.22}, "homo_lumo_gap_eV": {"r²SCAN+rVV10": 9.72, "HSE06-D3(BJ)": 10.73}}]}, "structures": {"about": "Positions in Å of the reacting groups and the atoms that hold them, with the vacuum along +z. The minima and saddles are r²SCAN+rVV10's. The slab is periodic in its plane, so two bonded atoms may be printed a cell apart.", "the path's start": "Si37 5.75 5.56 13.79; Si43 2.06 5.47 13.72; Si45 3.83 2.23 13.79; Si46 3.99 4.36 14.83; Si48 5.74 1.08 14.53; F64 5.08 3.72 15.95; N73 3.06 4.91 16.50; H74 3.62 4.60 17.30; H75 2.93 5.92 16.57; H76 2.13 4.50 16.58", "saddle 1": "Si37 5.79 5.55 13.77; Si43 2.01 5.54 13.70; Si45 3.78 2.17 13.71; Si46 3.93 4.35 14.53; Si48 5.72 1.29 14.69; F64 5.38 3.18 15.65; N73 3.49 4.65 16.36; H74 4.21 4.21 16.93; H75 3.43 5.65 16.58; H76 2.58 4.25 16.60", "saddle 2": "Si37 5.77 5.54 13.76; Si43 1.89 5.58 13.71; Si45 3.85 2.23 13.78; Si46 3.80 4.47 14.46; Si48 5.75 1.14 14.66; F64 5.85 3.04 16.08; N73 3.89 4.42 16.27; H74 4.94 3.68 16.34; H75 4.04 5.32 16.72; H76 3.10 3.97 16.73", "the path's end": "Si37 5.76 5.54 13.80; Si43 1.90 5.56 13.70; Si45 3.85 2.23 13.80; Si46 3.79 4.47 14.52; Si48 5.75 1.07 14.59; F64 5.92 3.23 16.30; N73 3.78 4.47 16.30; H74 5.06 3.73 16.48; H75 3.82 5.39 16.73; H76 3.00 3.96 16.72"}, "run_times": ["search for the step's paths with the learned potential PET-MAD and D3(BJ) (76 atoms): 1,074 s on 16 vCPUs (AMD EPYC).", "starts for a second search with the learned potential PET-MAD and D3(BJ) (76 atoms): 200 s on 8 vCPUs (AMD EPYC).", "searches for saddles and their ends with a learned potential, and not DFT (76 atoms): 52 s on one shared H100.", "single points on a second search's paths with the learned potential PET-MAD and D3(BJ) (76 atoms): 134 s on 4 vCPUs (AMD EPYC).", "r²SCAN+rVV10 relaxation in VASP, with the learned potential PET-MAD choosing the steps, 7 runs (72 to 76 atoms): 291 to 1,008 s each on 32 vCPUs (AMD EPYC, Intel Xeon).", "r²SCAN+rVV10 single point in VASP, after a rough start in RPBE, 12 runs (72 to 76 atoms): 212 to 428 s each on 32 vCPUs (AMD EPYC, Intel Xeon).", "r²SCAN+rVV10 relaxation of a molecule in VASP, with the learned potential PET-MAD choosing the steps, 2 runs (2 to 4 atoms): 71 to 93 s each on 8 vCPUs (AMD EPYC, Intel Xeon).", "r²SCAN+rVV10 single point of a molecule in VASP, after a rough start in RPBE, 2 runs (2 to 4 atoms): 84 to 97 s each on 8 vCPUs (AMD EPYC, Intel Xeon).", "r²SCAN+rVV10 search for saddles and their ends in VASP, with the learned potential PET-MAD choosing the steps (76 atoms): 8,935 s on 32 vCPUs (AMD EPYC).", "search for the lowest product with the learned potential PET-MAD and D3(BJ) (76 atoms): 194 s on 16 vCPUs (AMD EPYC).", "first guesses at the step's saddles with the learned potential PET-MAD and D3(BJ) (76 atoms): 170 s on 16 vCPUs (AMD EPYC).", "relaxations with a learned potential, and not DFT (74 atoms): 23 s on one shared H100.", "checks of the proposed structures with the learned potential PET-MAD and D3(BJ) (76 atoms): 22 s on 8 vCPUs (AMD EPYC).", "rev-vdW-DF2 single point of a molecule in VASP, after a rough start in RPBE, 2 runs (2 to 4 atoms): 33 to 35 s each on 8 vCPUs (AMD EPYC).", "RPBE single point of a molecule in VASP, after a rough start in RPBE, 2 runs (2 to 4 atoms): 19 to 21 s each on 8 vCPUs (AMD EPYC).", "HSE06-D3(BJ) single point of a molecule in VASP, after a rough start in RPBE, 2 runs (2 to 4 atoms): 20 to 27 s each on 8 vCPUs (AMD EPYC, Intel Xeon).", "rev-vdW-DF2 single point in VASP, after a rough start in RPBE, 7 runs (72 to 76 atoms): 188 to 330 s each on 16 vCPUs (AMD EPYC, Intel Xeon).", "RPBE single point in VASP, after a rough start in RPBE, 7 runs (72 to 76 atoms): 139 to 196 s each on 16 vCPUs (AMD EPYC, Intel Xeon).", "HSE06-D3(BJ) single point in VASP, after a rough start in RPBE, 7 runs (72 to 76 atoms): 739 to 1,113 s each on 32 vCPUs (AMD EPYC, Intel Xeon).", "r²SCAN+rVV10 force constants by finite differences in VASP, 7 runs (72 to 76 atoms): 2,917 to 8,538 s each on 32 vCPUs (AMD EPYC, Intel Xeon).", "r²SCAN+rVV10 force constants by finite differences in VASP, 2 runs (2 to 4 atoms): 264 to 444 s each on 8 vCPUs (AMD EPYC)."]}